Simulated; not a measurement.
{"formula": "AuAsO4", "space_group": "C2/c", "property": "point defect", "of": {"defect": "W on As's site"}, "method": {"name": "HSE06 supercell at one k-point, with the atoms held where r²SCAN left them after a search in PBEsol, and corrected for its size, with a higher spin's energy counted from its closed shell's by a second code", "program": "VASP 6.6.1, with our DFT code for the band gap and the permittivities, our DFT code for the energy of a higher spin against its closed shell, and pydefect 0.10.1 for the correction", "known_error": "Twenty donors' levels were 0.13 eV from measured ones on average, but the eight deeper than 0.1 eV were 0.3 off and the worst 1.2. None of those checks against measurement had a state whose energy was counted from its closed shell's by a second code, as one is here."}, "notes": ["Charges from +1 to −1 were calculated, in a supercell of 48 atoms whose images lie 9.8 Å apart. There, at one mean-value k-point, away from Γ, VASP relaxed eight defect structures with PBEsol, and then, with r²SCAN, the best at each charge that the defect held. A relaxation stops, often at its first step in the second functional, once it is predicted to gain under 4 meV more in the first or 8 meV in the second, and that gain is counted. One that runs out of steps may have up to 50 meV left. The size correction (after Kumagai and Oba) uses a static permittivity of 5.1 to 6.9 by axis.", "Where W has a partly filled d or f shell, its levels are less sure, since its structures and spins are r²SCAN's, and a hybrid too can misplace such a shell.", "The remaining notes are on the crystal's structure and ground state.", "In our tests on compounds of Rh, Ir, Pd, Pt or Au with oxygen or a halogen, the gap in r²SCAN was typically 30 to 50% narrower than HSE06's, which may itself be too wide."], "caution": "Some of these results are doubtful; see the notes after them.", "structure": {"cell": {"a": 8.031, "b": 5.879, "c": 7.849, "beta": 96.33}, "sites": [["Au", "4c", 0.25, 0.25, 0], ["As", "4e", 0, 0.0658, 0.25], ["O", "8f", 0.0212, 0.2291, 0.0743], ["O", "8f", 0.1808, 0.0861, 0.7826]], "relaxed_in": "r²SCAN", "starting_structure": "a calculated one from the Materials Project"}, "values": {"host_band_gap_eV": 3.72, "stable_charges": [1, 0, -1], "transition_levels": [{"charges": "+1/0", "above_valence_band_eV": 2.5, "below_conduction_band_eV": 1.22}, {"charges": "0/-1", "above_valence_band_eV": 2.92, "below_conduction_band_eV": 0.8}]}, "ground_state": {"method": "r²SCAN", "program": "our DFT code", "energy_above_hull_meV_per_atom": 0, "magnetic_order": "none"}, "notes_on_the_results": {"notes": ["VASP then ran HSE06 on three of the defect's structures and on the perfect cell, with the atoms held. Those are the states that were stable in r²SCAN or might become so, and the hybrid hasn't tested any other charge. The valence-band top is the perfect cell's highest level, moved by r²SCAN's step from its k-point to the true top, and the gap of 3.7 eV is HSE06's by our DFT code. These values leave out spin–orbit coupling, which widens the ground state's gap by 0.02 eV.", "As the Fermi level rises through the gap, the defect's charge goes from +1 to 0, then −1. (+1/0) lies 2.50 eV above the valence-band top and 1.22 eV below the conduction-band bottom. (0/−1) lies 2.92 eV above the valence-band top and 0.80 eV below the conduction-band bottom.", "At a charge of +1, it has 4 O at 1.80 Å, where As had 4 O at 1.70 Å. At a charge of 0, with one unpaired electron and 44% of the atoms' spin on one W and one Au, it has 4 O at 1.81 Å, where As had 4 O at 1.70 Å. At a charge of −1, with two unpaired electrons and 53% of the atoms' spin on two Au, it has 4 O at 1.77 to 1.82 Å, where As had 4 O at 1.70 Å.", "Where a closed shell's last filled and first empty orbitals lay close in energy and were at least partly localised, our DFT code relaxed it in r²SCAN both without spin and as a triplet. For the charge of −1, where they lay 0.28 eV apart, the triplet was then relaxed in VASP too, and there it lies 0.09 eV higher than the closed shell. So the spin at −1 is unsure in r²SCAN. Our DFT code then ran HSE06 on both spins, each held at its own structure in r²SCAN. The higher spin's energy is VASP's for the closed shell plus our DFT code's difference, and its atoms' spins are our DFT code's, by Hirshfeld's partition. In HSE06 the triplet at −1 is 0.56 eV lower than the closed shell, and takes its place. No state with opposed spins and no net moment was sought.", "At a charge of +1, HSE06 leaves a force of 0.7 eV/Å, net of any in the perfect cell, on an atom, so that state might gain up to some tenths of an eV by relaxing.", "Each charge's spin was chosen in PBEsol, unless a triplet was run as above, and at a k-point that splits degenerate levels, so a higher one may be the true one. Only the nearest neighbours are listed, so longer bonds may be left out.", "In the study in r²SCAN, the last electron at a charge of −1 is bound hardly more deeply, if at all, than one that traps itself in the perfect crystal, which gains 0.61 eV with its self-interaction avoided. So it may belong or pass to the host, and that charge may not be stable. HSE06 often makes so wide a gap too narrow, by a few tenths of an eV or, in the widest, by over 2 eV, so levels may lie further from one edge or both than is given, and one just inside the true gap may be missed."]}, "run_times": {"this_property": ["Our DFT code, r²SCAN single point (12 atoms, 48 k-points): 9 s on 4 vCPUs (AMD EPYC).", "Our DFT code, HSE06 single point with band energies (12 atoms, 48 k-points, bands at 3 k-points): 54 s on 16 vCPUs (AMD EPYC).", "Our DFT code, r²SCAN single point with band energies (12 atoms, 108 k-points, bands at 4 k-points): 12 s on 4 vCPUs (AMD EPYC).", "Our DFT code, r²SCAN DFPT Γ-point phonons, permittivity and Born charges with their ground state (12 atoms, 96 k-points, further k-points of its own for the field's response): 31 s on 16 vCPUs (AMD EPYC).", "pydefect, finite-size charge corrections, 13 runs: 2 to 3 s each on 4 vCPUs, summing to 32 s.", "Our DFT code, r²SCAN relaxation of a supercell's atoms, to compare its spins, 2 runs (48 atoms, 1 k-point): 2.2 min (4 steps) and 8.0 min (spin-polarised, 7 steps) on 4 vCPUs (Intel Xeon).", "Our DFT code, HSE06 single point of a supercell, to compare its spins, 2 runs (48 atoms, 1 k-point): 81 s and 1.9 min (spin-polarised) on 4 vCPUs (Intel Xeon).", "Its runs, timed or not, include those on the perfect crystal, and the semilocal search for the defect's structures."]}}